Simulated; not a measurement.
{"formula": "AlN", "space_group": "P6_3mc", "property": "point defect", "of": {"defect": "La on Al's site"}, "method": {"name": "HSE06 supercell at one k-point, with the atoms relaxed from where r²SCAN left them after a search in PBEsol, and corrected for its size, with r²SCAN's changes of energy in a larger supercell of 156 atoms", "program": "VASP 6.6.1, with our DFT code for the band gap and the permittivities, and pydefect 0.10.1 for the correction", "known_error": "This sort of defect wasn't checked systematically, but donors' levels deeper than 0.1 eV were 0.3 eV from measured ones on average, and anion vacancies' 0.5 eV; it binds localised holes less deeply than our study in r²SCAN, by up to 2 eV in the widest gaps; those tests had no larger supercell and no relaxation in the hybrid. This method failed a later check on impurities of many sorts, though it would have passed without the cases in Ge. It missed 11 of 52 measured levels, and we allowed at most a fifth. With each missed one put at a band edge, it was off by 17% of the gap on average, and a guess of mid-gap by 24%. That leaves out 54 more, which it hadn't settled or hadn't been run for. Of the 33 in hosts other than Ge it missed 2, and was off by 9%, against that guess's 24%."}, "notes": ["Charges from +2 to −4 were calculated, in a supercell of 64 atoms whose images lie 9.6 Å apart. There, at one mean-value k-point, away from Γ, VASP relaxed 30 defect structures with PBEsol, and then, with r²SCAN, the best at each charge that the defect held. A relaxation stops, often at its first step in the second functional, once it is predicted to gain under 4 meV more in the first or 8 meV in the second, and that gain is counted. One that runs out of steps may have up to 50 meV left. The size correction (after Kumagai and Oba) uses a static permittivity of 7.7 to 9.1 by axis.", "VASP then relaxed the perfect cell and eight of the defect's structures in HSE06, on the same lattice. The perfect cell's atoms hardly moved. The valence-band top is the perfect cell's highest level, moved by r²SCAN's step from its k-point to the true top, and the gap of 5.6 eV is HSE06's by our DFT code.", "An electron that might trap itself beside it wasn't sought.", "The remaining notes are on the crystal's structure and ground state.", "The gap in r²SCAN is typically 20 to 30% too narrow, by our tests."], "caution": "Some of these results are doubtful; see the notes after them.", "values": {"stable_charges": null, "transition_levels": null}, "structure": {"cell": {"a": 3.107, "c": 4.979}, "sites": [["Al", "2b", "1/3", "2/3", 0], ["N", "2b", "1/3", "2/3", 0.3816]], "relaxed_in": "r²SCAN", "starting_structure": "a measured one from the Crystallography Open Database"}, "ground_state": {"method": "r²SCAN", "program": "our DFT code", "energy_above_hull_meV_per_atom": 0, "magnetic_order": "none"}, "notes_on_the_results": {"notes": ["With r²SCAN, VASP also relaxed the states that are stable or nearly so in a larger supercell, of 156 atoms whose images lie 12.3 Å apart, and corrected them likewise. That changed their energies by −0.05 eV at +2, −0.08 eV at +1, −0.05 eV at 0 and −0.07 eV at −1. HSE06 wasn't run in that cell, and its energies at those charges are given the same changes.", "Its levels in HSE06 aren't settled, since the study in r²SCAN, with self-interaction taken out, traps a hole on it, and the hybrid binds it less than that study does, and by under 0.6 eV if at all, starting from a structure from that study.", "Counting from the valence-band top, the study from r²SCAN's energies, in the same gap, has (+2/+1) unsettled at 0.02 eV; (+1/0) at 0.90 eV. That study's energy at a charge of +1 isn't plain r²SCAN's, whose self-interaction tends to spread a carrier. The trapped hole's energy is taken from its orbital, as calculated in the same structure without that carrier. Not all of that study's levels are settled.", "These further numbers aren't settled. By HSE06's own states, at +2, +1, 0, −1, −2, −3 and −4, (+1/0) lies 0.59 eV above the valence-band top.", "The functionals r²SCAN and DD-RSH-CAM agree that this defect can turn positive (a donor level), and that it is stable at a charge of +1 and 0. A level counts here however deep it is, and needn't dope the crystal. Further charges may be stable in each. The defect has no settled list of charges in HSE06. The one level that can be compared is (+1/0): r²SCAN and DD-RSH-CAM put it 16% and 19% of the way up their gaps, and differ by 3% of the gap. Levels that aren't settled in HSE06 are left out of this comparison, and the functionals may differ more on those. These results aren't independent: each hybrid starts from r²SCAN's structures and spins and tries no other charge, and r²SCAN takes HSE06's band edges.", "Across a series of dopants on Al's site in this crystal, r²SCAN, HSE06 and DD-RSH-CAM mostly agree on the trend of the levels that all three give as values. Among 11 dopants, 52 pairs of those levels have the same charges and lie at least 5% of the gap apart in some functional, and all three put 49 of these pairs in the same order. That leaves out any level that one of them doesn't settle, on which they may agree less. On whether a dopant can turn positive, negative, both or neither anywhere in the gap, they agree for 10 of the 13 whose stable charges all three give.", "The remaining notes are on the crystal's structure and ground state.", "Only estimates put some other structures of this formula higher, so one may still be lower. They rest partly on a stored DFT result in our DFT code's r²SCAN, and partly on structures that a learned potential relaxed, and DFT didn't."]}, "run_times": {"this_property": ["Our DFT code, r²SCAN single point (4 atoms, 320 k-points): 4 s on 4 vCPUs (AMD EPYC).", "Our DFT code, HSE06 single point (4 atoms, 144 k-points): 3 s on 16 vCPUs (AMD EPYC).", "Our DFT code, r²SCAN single point with band energies (4 atoms, 600 k-points, bands at 4 k-points): 4 s on 4 vCPUs (AMD EPYC).", "Our DFT code, r²SCAN DFPT Γ-point phonons, permittivity and Born charges with their ground state (4 atoms, 320 k-points, further k-points of its own for the field's response): 8 s on 4 vCPUs (Intel Xeon).", "pydefect, finite-size charge corrections, 51 runs: 2 to 4 s each on 4 vCPUs, summing to 2.2 min.", "Its runs, timed or not, include those on the perfect crystal, and the semilocal search for the defect's structures."]}}